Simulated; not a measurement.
{"material": "perovskite NaTaO₃, as a (110) film at +2% biaxial strain", "wanted": "its permittivity, soft modes and gap, as a capacitor's dielectric", "series": ["perovskite NaTaO₃, as a (hkl) film at +2% biaxial strain: the film's plane changes", "perovskite ATaO₃, as a (110) film at +2% biaxial strain: A changes", "perovskite NaTaO₃, as a (110) film under biaxial strain: the strain changes"], "method": "Plane-wave PAW DFT in VASP 6.6.1 (a patched build, r10), at 0 K and without spin, in a neutral periodic cell, Na₄Ta₄O₁₂. It has a cutoff of 600 eV, mostly the GW potentials, a correction for Pulay stress, and 16 k-points, moved a quarter of a step off Γ. The learned potential PET-MAD searched for distortions from 34 shaken starts, in 2 orientations, and PBEsol relaxed its lowest 3 minima and went on from the lowest. Each functional relaxed the atoms and the lattice itself, and went on downhill wherever a vibration at Γ was unstable, alone or with a strain, whose stiffness was taken from the learned potential. So only distortions with this cell's period were tried. The film is a bulk cell with no surfaces, which can stretch and shear out of its plane. Its strain is counted from the stress-free cell's lattice in the same functional, made cubic at its own volume, and is positive in tension. Force constants are by central differences: along all 57 directions in PBEsol, and along the soft and polar ones (20 in r²SCAN+rVV10 and 21 in the LDA) in the others, with PBEsol's between the rest. Optical permittivities and Born charges are by perturbation theory, which VASP doesn't have for meta-GGAs. So each permittivity that is labelled r²SCAN+rVV10 has that functional's structure and forces, but PBEsol's optical part and Born charges on that structure. For fields of 1 MV/cm, the atoms are relaxed at fixed strain under the field's forces on their zero-field Born charges, with the symmetry that the field leaves. Gaps are on a finer mesh through Γ. A hybrid's is for the r²SCAN+rVV10 structure, as PBEsol's gap there plus the hybrid's change from it on a coarse mesh. The dielectric-dependent hybrid is PBE0 with its share of exact exchange set to 1 over PBEsol's mean optical permittivity there. In r²SCAN+rVV10 the force on an atom of Na has a numerical ripple as it crosses the real-space grid. That was measured by sliding the whole crystal rigidly, at one k-point, and taken off the force constants, though some of it remains in the structure and in the values in a field. ", "definitions": "Permittivities are relative and at fixed strain, for one domain with classical ions at 0 K, and have no part from moving walls, hopping defects or carriers. a, b and c are the conventional axes of the ideal perovskite structure, as this cell deforms them. Where it shears them, values along a, b and c are along the three perpendicular directions that lie nearest to them. A mean is a third of the trace. A numerical range is for every force constant being 0.1 eV/Å² stiffer or softer, and a permittivity is given as over a value where a direction that carries a dipole is too flat to resolve. The permittivity between two fields is the change in electric displacement over the change in field, each applied to the relaxed cell. An axis's soft mode is the lowest transverse vibration that gives at least a tenth of the ions' permittivity along it, or else the one that gives most. Where several give about a tenth, a slight change in the forces can change which that is. Even with no strain, a film's plane can split equal vibrations, and so their share. A negative frequency is an imaginary one. A polar distortion is one that allows a polarisation which the ions on their ideal sites wouldn't, and may be only a dopant's off-centring. Shifts are from the nearest ideal sites, less the anions' mean shift. Their polarisation has no part from the electrons, and includes that of the atoms that move around a dopant or vacancy, which isn't ferroelectricity. Space groups hold within 0.012 Å, and coordinations are Hoppe's effective ones. A cell's framework is the bonds of the cations on Ta's sites, up to 1.3 times each one's mean length. The cell counts as its phase while it keeps most of the ideal framework's bonds, gains few others, and keeps roughly its shape, so it may be tilted, distorted, or rebuilt around a dopant.", "known_errors": ["Against measurements, where the first method is judged by marks that were set beforehand. In these checks alone, a cell with any polar distortion counts as having a 1/ε of 0, since none of the measured crystals is ferroelectric.", "1/ε of titanates and KTaO₃ at room temperature, in r²SCAN+rVV10, PBEsol and the LDA: 5 values are off by a mean 46%, 61% and 32%, or with signs −43%, −61% and −12% (mark 20%). That misses. Scored again afterwards, with each polar cell's own permittivity: 5 values are off by a mean 36%, 42% and 32%, or with signs −33%, −41% and −12%.", "1/ε of rutile, titanates and BaZrO₃ under 50 K, in r²SCAN+rVV10, PBEsol and the LDA: 6 values are off by a mean 32%, 49% and 31%, or with signs −27%, −49% and −2.7% (mark 20%). That misses.", "1/ε between undoped oxides or their axes, in r²SCAN+rVV10, PBEsol and the LDA: 20 changes are off by 23%, 24% and 26% of their mean size (mark 50%); the sign is right in 20, 20 and 20 of 20 (mark 80%). That passes. Scored again afterwards, with each polar cell's own permittivity: 20 changes are off by 24%, 26% and 26% of their mean size; the sign is right in 20, 19 and 20 of 20.", "Whether a crystal, alloy or strained film is ferroelectric when cold, in r²SCAN+rVV10, PBEsol and the LDA: it's right in 17, 15 and 17 of 19 (mark 80%). That passes.", "Anatase's soft mode under strain, with no measurement on strained rutile, in r²SCAN+rVV10, PBEsol and the LDA: 3 changes are off by 113%, 121% and 62% of their mean size (mark 50%); the sign is right in 3, 3 and 3 of 3 (mark 100%). That misses.", "SrTiO₃'s permittivity between ±1 MV/cm at room temperature, from a fit that is probably extrapolated, and which of two directions in rutile a field lowers more, in r²SCAN+rVV10, PBEsol and the LDA: 1 value is off by 39%, 54% and 17%, or with signs 39%, 54% and 17% (mark 30%); the sign is right in 1, 1 and 1 of 1 (mark 100%). That misses.", "Undoped oxides' soft modes at room temperature, in r²SCAN+rVV10, PBEsol and the LDA: 11 values are off by a mean 17%, 27% and 15%, or with signs −14%, −27% and −9% (mark 15%). That misses.", "Lattice constants from rutile to RuO₂, IrO₂ and SnO₂, in r²SCAN+rVV10, PBEsol and the LDA: 6 changes are off by 10%, 17% and 16% of their mean size (mark 20%); the sign is right in 6, 6 and 6 of 6 (mark 100%). That passes.", "Undoped oxides' lattice constants at room temperature, in r²SCAN+rVV10, PBEsol and the LDA: 12 values are off by a mean 0.2%, 0.3% and 1.2%, or with signs −0.2%, −0.3% and −1.2% (mark 0.5%). That passes.", "Undoped oxides' optical permittivity, which for the first method is PBEsol's on its structure, in r²SCAN+rVV10, PBEsol and the LDA: 7 values are off by a mean 15%, 16% and 15%, or with signs 15%, 16% and 15% (mark 10%). That misses.", "Undoped oxides' gaps, mostly optical ones, in HSE06, the dielectric-dependent hybrid, r²SCAN+rVV10, PBEsol and the LDA: 18 values are off by a mean 8%, 6%, 29%, 42% and 40%, or with signs −2.6%, 3.0%, −29%, −42% and −40% (mark 10%); 11 changes are off by 38%, 20%, 38%, 48% and 43% of their mean size (mark 50%); the sign is right in 10, 11, 10, 9 and 10 of 11 (mark 80%). That passes.", "A ferroelectric cell's permittivity is that of one frozen domain. So a dopant or strain that makes it more polar can lower it here, and yet raise it at room temperature, by bringing the Curie point nearer. No such permittivity has a check against measurements.", "A finer k-mesh moved a soft mode's force constant by up to 0.1 eV/Å² in rutile, anatase and SrTiO₃, which is about 3% of a permittivity of 100, and 30% of one of 1,000. Equivalent axes can differ by as much. Four cases were repeated whole on finer meshes, which moved their gaps by under 1%.", "In the first 63 repeats in Quantum ESPRESSO, with other potentials, PBEsol's 1/ε differed by a median 3%. Soft crystals differed more: KTaO₃'s permittivity was about 330 here and 2,500 there, and BaO's 109 and 75.", "The learned potential slightly favours polar forms. Of the first 135 cells that were searched again from another seed, two ended lower, by 1 and 4 meV per formula unit. "], "doubts": ["Some of these results are doubtful; see the notes after them."], "static_permittivity_along_a_b_c": {"r²SCAN+rVV10": [124, 124, 258], "PBEsol": [147], "LDA": [117, 117, 940]}, "optical_permittivity_along_a_b_c": {"PBEsol on the r²SCAN+rVV10 structure": [5.28, 5.28, 5.23], "PBEsol": [5.25, 5.25, 5.12], "LDA": [5.32, 5.32, 5.33]}, "normal to the film": {"static_permittivity's_numerical_range": {"r²SCAN+rVV10": [95.0, 105], "PBEsol": [119, 138], "LDA": [93.0, 104]}}, "its_share_of_the_ions'_permittivity": {"r²SCAN+rVV10": [0.49, 0.49, 0.28], "PBEsol": [0.54, 0.54, 0.57], "LDA": [0.24, 0.24, 0.97]}, "the_cell's_lowest_and_highest_optical_vibration_per_cm": {"PBEsol": [62, 922]}, "gap_eV": {"r²SCAN+rVV10": 3.15, "PBEsol": 2.61, "LDA": 2.58, "HSE06": 4.14, "dielectric-dependent hybrid": 4.38}, "dielectric-dependent_hybrid's_share_of_exact_exchange": 0.19, "space_group": {"r²SCAN+rVV10": "Pna2_1, with a polar distortion", "PBEsol": "Pna2_1, with a polar distortion", "LDA": "Pna2_1, with a polar distortion"}, "a_b_c_A": {"r²SCAN+rVV10": [3.878, 3.878, 3.945], "PBEsol": [3.904, 3.904, 3.968], "LDA": [3.856, 3.856, 3.923]}, "angles_deg": {"r²SCAN+rVV10": [90.0, 90.0, 92.0], "PBEsol": [90.0, 90.0, 91.9], "LDA": [90.0, 90.0, 92.0]}, "volume_per_formula_unit_A3": {"r²SCAN+rVV10": 59.27, "PBEsol": 60.44, "LDA": 58.3}, "mean_polar_shift_of_Ta_along_a_b_c_A": {"r²SCAN+rVV10": [0.0, 0.0, -0.051], "PBEsol": [0.0, 0.0, -0.069], "LDA": [0.0, 0.0, -0.027]}, "mean_angle_at_the_anions_that_join_octahedra_deg": {"r²SCAN+rVV10": 157.4, "PBEsol": 160.6, "LDA": 157.1}, "as_a_film": {"normal_along_a_b_c": [0.71, 0.71, 0.0], "mean_stress_in_the_plane_GPa": {"r²SCAN+rVV10": 5.1, "PBEsol": 4.7, "LDA": 5.0}, "energy_over_the_stress-free_cell_meV_per_formula_unit": {"r²SCAN+rVV10": 33.1, "PBEsol": 32.3, "LDA": 30.7}}, "what_explains_them_in_r²SCAN+rVV10": {"by_element": {"Na": {"mean_bond_A": 2.571, "shortest_bond_A": 2.401, "coordination": 8.2, "largest_shift_A": 0.17, "mean_PBEsol_born_charge_along_a_b_c_e": [1.08, 1.08, 1.1]}, "Ta": {"mean_bond_A": 1.986, "shortest_bond_A": 1.954, "coordination": 6.0, "largest_shift_A": 0.05, "mean_PBEsol_born_charge_along_a_b_c_e": [8.34, 8.34, 8.16]}, "O": {"largest_shift_A": 0.42, "mean_PBEsol_born_charge_along_a_b_c_e": [-3.14, -3.14, -3.09]}}, "framework's_bonds": {"ideal": 24, "lost": 0, "new": 0}, "valence_edge": {"over_the_mean_potential_at_the_oxygen_cores_eV": 122.09, "elements'_shares": {"O": 0.99}}, "conduction_edge": {"over_the_mean_potential_at_the_oxygen_cores_eV": 125.24, "elements'_shares": {"Ta": 0.95, "O": 0.05}}}, "changes": {"from": "perovskite NaTaO₃, as a (110) film at 0% biaxial strain", "1000 over the static permittivity normal to the film": {"r²SCAN+rVV10": 1.7, "PBEsol": 1.9, "LDA": 1.5, "methods_agree_on_the_sign": "yes"}, "1000 over the mean static permittivity": {"r²SCAN+rVV10": -2.4, "PBEsol": 0.3, "LDA": -6.3, "methods_agree_on_the_sign": "too close to tell"}, "the gap, in eV": {"r²SCAN+rVV10": -0.12, "PBEsol": -0.05, "LDA": -0.2, "HSE06": -0.12, "dielectric-dependent hybrid": -0.11, "methods_agree_on_the_sign": "yes"}}, "r²SCAN+rVV10_structure": {"cell_A": [[3.809, 3.809, 0.0], [3.945, -3.945, 0.0], [0.0, 0.0, -7.889]], "fractional_positions": {"Na": "0.9946 0.9718 0.5034; 0.0054 0.0282 0.0034; 0.5054 0.4718 0.5034; 0.4946 0.5282 0.0034", "Ta": "0.9986 0.5003 0.7540; 0.0014 0.4997 0.2540; 0.5014 0.0003 0.7540; 0.4986 0.9997 0.2540", "O": "0.0619 0.5136 0.4980; 0.9381 0.4864 0.9980; 0.2935 0.2922 0.7792; 0.4381 0.0136 0.4980; 0.2921 0.2887 0.2154; 0.5619 0.9864 0.9980; 0.2065 0.7922 0.7792; 0.2079 0.7887 0.2154; 0.7921 0.2113 0.7154; 0.7079 0.7113 0.7154; 0.7935 0.2078 0.2792; 0.7065 0.7078 0.2792"}}, "notes_on_the_results": {"doubts": ["The functionals differ more than twofold on the polarisation of its ions' shifts, so their static permittivities are for different states.", "In r²SCAN+rVV10, PBEsol and the LDA the cell is polar, so its permittivity may be a frozen ferroelectric's, and far from that at room temperature."]}, "run_times": ["a search with the learned potential PET-MAD, 2 runs (20 atoms): 96 to 101 s each on 16 vCPUs (AMD EPYC, Intel Xeon).", "PBEsol relaxation in VASP, 7 runs (20 atoms): 74 to 219 s each on 16 vCPUs (AMD EPYC, Intel Xeon).", "PBEsol forces on displaced atoms in VASP, 4 runs (20 atoms): 404 to 580 s each on 16 vCPUs (AMD EPYC, Intel Xeon).", "r²SCAN+rVV10 relaxation in VASP, 3 runs (20 atoms): 441 to 1,241 s each on 16 vCPUs (AMD EPYC).", "PBEsol permittivity and Born charges by perturbation theory in VASP, 3 runs (20 atoms): 513 to 548 s each on 16 vCPUs (AMD EPYC).", "r²SCAN+rVV10 forces on displaced atoms in VASP, 7 runs (20 atoms): 478 to 853 s each on 16 vCPUs (AMD EPYC, Intel Xeon).", "r²SCAN+rVV10 forces on a crystal that slides across the grid in VASP, 5 runs (20 atoms): 198 to 660 s each on 16 vCPUs (AMD EPYC).", "r²SCAN+rVV10 relaxation under constant forces in VASP (20 atoms): 824 s on 16 vCPUs (AMD EPYC).", "r²SCAN+rVV10 levels on a fine mesh in VASP (20 atoms): 198 s on 16 vCPUs (Intel Xeon).", "PBEsol relaxation under constant forces in VASP (20 atoms): 170 s on 16 vCPUs (AMD EPYC).", "PBEsol levels on a fine mesh in VASP, 3 runs (20 atoms): 148 to 168 s each on 16 vCPUs (AMD EPYC, Intel Xeon).", "LDA relaxation in VASP, 2 runs (20 atoms): 160 to 282 s each on 16 vCPUs (AMD EPYC).", "LDA forces on displaced atoms in VASP, 3 runs (20 atoms): 314 to 632 s each on 16 vCPUs (AMD EPYC).", "LDA permittivity and Born charges by perturbation theory in VASP (20 atoms): 422 s on 16 vCPUs (AMD EPYC).", "LDA relaxation under constant forces in VASP (20 atoms): 225 s on 16 vCPUs (AMD EPYC).", "LDA levels on a fine mesh in VASP (20 atoms): 125 s on 16 vCPUs (AMD EPYC).", "HSE06 single point in VASP, 2 runs (20 atoms): 482 to 523 s each on 32 vCPUs (AMD EPYC).", "dielectric-dependent hybrid single point in VASP (20 atoms): 223 s on 32 vCPUs (AMD EPYC)."]}